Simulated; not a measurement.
{"formula": "Ba2SiO4", "space_group": "Pnma", "property": "relaxed structure and ground state", "method": {"name": "BLYP", "program": "dft", "in_general": "The crystal is relaxed with density functional theory in a plane-wave PAW code, using BLYP, a GGA functional, with spin. DFT starts from a learned potential's guess (PET-MAD or PET-OMat) where that lies near the starting structure, and from the starting structure too where the guess goes far. A few collinear magnetic orders are tried wherever a moment survives, and the relaxation keeps the starting symmetry unless such an order lowers it. All this is at 0 K, for perfectly ordered crystals, without zero-point energy, spin–orbit coupling, a Hubbard U or long-range dispersion forces."}, "values": {"volume_Å3_per_atom": 17.13, "density_g_per_cm3": 5.08, "formation_energy_eV_per_atom": -3.072, "band_gap_eV": 4.62, "least_direct_gap_eV": 4.62, "magnetic_order": "none"}, "structure": {"cell": {"a": 7.634, "b": 5.968, "c": 10.528}, "sites": [["Ba", "4c", 0.0002, 0.25, 0.1973], ["Ba", "4c", 0.3332, 0.25, 0.9222], ["Si", "4c", 0.2762, 0.25, 0.5812], ["O", "4c", 0.1899, 0.25, 0.435], ["O", "4c", 0.4918, 0.25, 0.5762], ["O", "8d", 0.2033, 0.0217, 0.6533]], "relaxed_in": "BLYP", "starting_structure": "a calculated one from the Materials Project", "before_relaxation": {"space_group": "Pnma", "cell": {"a": 7.559, "b": 5.828, "c": 10.284}, "sites": [["Ba", "4c", 0.0081, 0.25, 0.1937], ["Ba", "4c", 0.3398, 0.25, 0.9149], ["Si", "4c", 0.2717, 0.25, 0.5801], ["O", "4c", 0.1927, 0.25, 0.4303], ["O", "4c", 0.4873, 0.25, 0.5839], ["O", "8d", 0.1935, 0.0198, 0.6509]]}}, "notes_on_the_results": {"notes": ["Relaxed Ba₂SiO₄: space group Pnma, 28 atoms in the primitive cell, 17.13 Å³ per atom, 5.08 g/cm³", "Neighbours: Ba1 has 9 O (7 at 2.74 to 2.89 and 2 at 3.25 Å). Ba2 has 10 O (1 at 2.61 and 9 at 2.94 to 3.30 Å) [1 more O at 3.84 Å]. Si has 4 O (1 at 1.65, 2 at 1.66 and 1 at 1.67 Å) [SiO₄ tetrahedron]. O1 has 1 Si at 1.67 Å and 5 Ba at 2.75 to 3.11 Å. O2 has 1 Si at 1.65 Å and 4 Ba (1 at 2.61, 1 at 2.88 and 2 at 3.25 Å). O3 has 1 Si at 1.66 Å and 5 Ba at 2.74 to 3.30 Å. The shortest Ba–Si distance is 3.38 Å and Ba–Ba 3.85 Å.", "Formation energy: −3.072 eV per atom, from bcc Ba (space group Im-3m), Si (space group Fd-3m) and O₂ molecules.", "Magnetism: no moments survive from a start with parallel spins.", "Band gap (BLYP): 4.62 eV, direct, at Γ."]}, "run_times": {"this_calculation": ["BLYP single point, 2 runs (28 atoms): 28 s (80 k-points) and 57 s (24 k-points, spin-polarised) on 4 vCPUs (Intel Xeon).", "BLYP relaxation (28 atoms, 24 k-points, 10 steps): 3.8 min on 4 vCPUs (Intel Xeon).", "BLYP single point with band energies (28 atoms, 24 k-points, bands at 57 k-points): 11 s on 16 vCPUs (AMD EPYC).", "BLYP single point with band energies (28 atoms, 24 k-points, bands at 4 k-points): 14 s on 4 vCPUs (Intel Xeon).", "Together these used 25 vCPU-minutes."]}}